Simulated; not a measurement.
{"formula": "CuCl", "space_group": "F-43m", "property": "relaxed structure and ground state", "method": {"name": "rev-vdW-DF2", "program": "VASP 6.6.1", "in_general": "The crystal is relaxed with density functional theory in VASP, a plane-wave PAW code, using rev-vdW-DF2, a nonlocal van der Waals functional, with spin. DFT starts from a learned potential's guess (PET-MAD or PET-OMat) where that lies near the starting structure, and from the starting structure too where the guess goes far. A few collinear magnetic orders are tried wherever a moment survives, and the relaxation keeps the starting symmetry unless such an order lowers it. All this is at 0 K, for perfectly ordered crystals, without zero-point energy, spin–orbit coupling or a Hubbard U. VASP gives the energies, forces and stresses, and our own optimiser moves the atoms and the cell, with the stress corrected for the finite cutoff."}, "structure": {"cell": {"a": 5.379}, "sites": [["Cu", "4a", 0, 0, 0], ["Cl", "4c", 0.25, 0.25, 0.25]], "relaxed_in": "rev-vdW-DF2", "starting_structure": "a measured one from the Crystallography Open Database", "before_relaxation": {"space_group": "F-43m", "cell": {"a": 5.42}, "sites": [["Cu", "4a", 0, 0, 0], ["Cl", "4c", 0.25, 0.25, 0.25]]}}, "values": {"volume_Å3_per_atom": 19.46, "density_g_per_cm3": 4.22, "formation_energy_eV_per_atom": -0.509, "band_gap_eV": 0.54, "least_direct_gap_eV": 0.54, "magnetic_order": "none"}, "measured": ["Measured at an unlisted temperature: a = 5.420 Å (Hull and Keen, Physical Review B, 1994; COD 9013925). The relaxed volume is 2.2% smaller."], "notes_on_the_results": {"notes": ["Relaxed CuCl: space group F-43m, 2 atoms in the primitive cell, 19.46 Å³ per atom, 4.22 g/cm³", "Neighbours: Cu has 4 Cl at 2.33 Å [CuCl₄ tetrahedron]. Cl has 4 Cu at 2.33 Å. The shortest Cu–Cu distance is 3.80 Å.", "Formation energy: −0.509 eV per atom, from fcc Cu (space group Fm-3m) and Cl₂ molecules.", "Magnetism: no moments. No lower state came from starting with parallel or opposed spins.", "Band gap (rev-vdW-DF2): 0.54 eV, direct, at Γ."]}, "run_times": {"this_calculation": ["VASP, rev-vdW-DF2 single point, 5 runs: from 6 s (2 atoms, 6×6×6 k-mesh, light settings) to 24 s (2 atoms, 12×12×12 k-mesh) on 16 vCPUs, summing to 69 s.", "The learned potential PET-OMat, finite-difference Hessian to precondition DFT's relaxation (2 atoms): 7 s on 4 vCPUs (Intel Xeon).", "VASP, rev-vdW-DF2 relaxation (2 atoms, 6×6×6 k-mesh, 3 steps): 30 s on 16 vCPUs (AMD EPYC).", "VASP, rev-vdW-DF2 single point with band energies (2 atoms, 8×8×8 k-mesh, bands at 110 k-points): 22 s on 16 vCPUs (AMD EPYC).", "Together these used 33 vCPU-minutes."]}}